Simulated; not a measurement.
{"formula": "Ba2Ir2Zn3Ga", "space_group": "Cm", "property": "relaxed structure and formation energy", "method": {"name": "r²SCAN", "program": "our DFT code", "known_error": "On alloys and other crystals with few anions or none in our tests, it missed measured formation enthalpies by 0.05 eV per atom and volumes by 1.5% on average. Its competing phases and elements may have used any of our builds. Put on one zero, their energies agreed within 0.13 meV per atom in nine of ten, but about one magnetic run in fifty ended in another state."}, "notes": ["A learned potential took the relaxation's first steps, and DFT finished it. No distortion of lower symmetry was looked for, except any that an order of spins or orbitals brings, so the crystal may be unstable against one.", "The values with spin–orbit coupling rest on a further run, with no atom moved. All the others leave it out. In our tests on six compounds, our DFT code and VASP differed by 0.01 eV per atom on average in the coupling's effect on the formation energy.", "The hull is built from a list of measured and predicted phases of these elements, in the same method. Most of those were relaxed by a learned potential and then loosely by DFT, which in a few left the potential's cell as it was.", "In our tests the cohesive energies of 22 transition metals missed by 0.4 eV per atom on average, and a compound carries its elements' errors in proportion.", "The states at the Fermi level are averaged over about 0.1 eV.", "A label such as Ba1 counts that element's sites, in the structure's order.", "The formation energy is relative to bcc Ba, fcc Ir, hcp Zn and α-Ga.", "Our list of phases has no other structure of this formula, so none was compared."], "values": {"formation_energy_eV_per_atom": -0.398, "energy_above_hull_meV_per_atom": 62, "cohesive_energy_eV_per_atom": 3.6, "band_gap_eV": 0.0, "states_at_fermi_level_per_eV_per_atom": 0.58, "unenhanced_sommerfeld_coefficient_mJ_per_K2_per_mol_of_atoms": 1.37, "density_g_per_cm3": 8.35, "volume_Å3_per_atom": 22.99, "magnetic_order": "none", "formation_energy_with_spin_orbit_eV_per_atom": -0.384, "band_gap_with_spin_orbit_eV": 0.0, "states_at_fermi_level_with_spin_orbit_per_eV_per_atom": 0.62, "dimensions_of_bonding": 3, "is_polar": true, "nearest_neighbours_Å": {"Ir–Ga": 2.53, "Ir–Zn": 2.53, "Ba–Ir": 3.09}, "neighbours": {"Ba1": "3 Ir (1 at 3.09 and 2 at 3.48 Å), 7 Zn at 3.34 to 3.82 Å, 3 Ga (1 at 3.43 and 2 at 3.72 Å) and 2 Ba at 3.87 and 3.93 Å", "Ba2": "3 Ir (1 at 3.13 and 2 at 3.45 Å), 8 Zn at 3.35 to 3.79 Å, 2 Ga at 3.48 Å and 2 Ba at 3.87 and 3.93 Å", "Ir1": "2 Ga at 2.53 Å, 4 Zn (2 at 2.58, 1 at 2.59 and 1 at 2.62 Å) and 3 Ba (1 at 3.09 and 2 at 3.48 Å)", "Ir2": "5 Zn (2 at 2.53, 1 at 2.56 and 2 at 2.57 Å), 1 Ga at 2.56 Å and 3 Ba (1 at 3.13 and 2 at 3.45 Å)", "Zn1": "3 Ir (2 at 2.57 and 1 at 2.62 Å), 3 Zn (2 at 2.67 and 1 at 2.78 Å) and 5 Ba (1 at 3.35, 2 at 3.56 and 2 at 3.79 Å)", "Zn2": "3 Ir (2 at 2.53 and 1 at 2.59 Å), 1 Zn at 2.78 Å, 2 Ga at 2.80 Å and 5 Ba (1 at 3.42, 2 at 3.49 and 2 at 3.71 Å)", "Zn3": "3 Ir (1 at 2.56 and 2 at 2.58 Å), 2 Zn at 2.67 Å, 1 Ga at 2.82 Å and 5 Ba (1 at 3.34, 2 at 3.56 and 2 at 3.82 Å)", "Ga": "3 Ir (2 at 2.53 and 1 at 2.56 Å), 3 Zn (2 at 2.80 and 1 at 2.82 Å) and 5 Ba (1 at 3.43, 2 at 3.48 and 2 at 3.72 Å)"}, "lowest_mixture_of_other_formulas": [{"formula": "BaIrZn2Ga", "space_group": "P4/mmm", "share_of_atoms": 0.625, "formation_energy_eV_per_atom": -0.519, "structure_is_from": "Alexandria"}, {"formula": "BaIrZn3", "space_group": "Imma", "share_of_atoms": 0.156, "formation_energy_eV_per_atom": -0.393, "structure_is_from": "OQMD"}, {"formula": "Ba2IrZn", "space_group": "R3m", "share_of_atoms": 0.125, "formation_energy_eV_per_atom": -0.323, "structure_is_from": "OQMD"}, {"formula": "BaIr2", "space_group": "P4_332", "share_of_atoms": 0.094, "formation_energy_eV_per_atom": -0.362, "structure_is_by_analogy": true}], "energy_above_that_mixture_meV_per_atom": 62}, "structure": {"cell": {"a": 11.728, "b": 4.219, "c": 7.432, "beta": 90.18}, "sites": [["Ba", "2a", 0, 0, 0], ["Ba", "2a", 0.1002, 0, 0.5045], ["Ir", "2a", 0.2636, 0, 0.9961], ["Ir", "2a", 0.833, 0, 0.5079], ["Zn", "2a", 0.3592, 0, 0.3149], ["Zn", "2a", 0.3679, 0, 0.6889], ["Zn", "2a", 0.7434, 0, 0.1929], ["Ga", "2a", 0.7323, 0, 0.8137]], "relaxed_in": "r²SCAN", "before_relaxation": {"source": "a calculated one from the Open Quantum Materials Database", "space_group": "Cm", "cell": {"a": 11.753, "b": 4.271, "c": 7.429, "beta": 90.04}, "sites": [["Ba", "2a", 0, 0, 0], ["Ba", "2a", 0.1085, 0, 0.5026], ["Ir", "2a", 0.2676, 0, 0.9935], ["Ir", "2a", 0.8369, 0, 0.506], ["Zn", "2a", 0.3703, 0, 0.3118], ["Zn", "2a", 0.3792, 0, 0.6873], ["Zn", "2a", 0.7396, 0, 0.1926], ["Ga", "2a", 0.7322, 0, 0.8111]]}}, "repeats": [{"of": "relaxation and ground state", "report": ["VASP relaxed Ba₂Ir₂Zn₃Ga again in r²SCAN, from our DFT code's structure but with its own starting spins, with VASP's own PAW files and energies of the elements. Our DFT code's values are in brackets.", "It has space group Cm, with a = 11.751 Å (11.728 Å), b = 4.205 Å (4.219 Å), c = 7.453 Å (7.432 Å), β = 90.28° (90.18°), and no atom shifted by more than 0.023 Å within the cell.", "Formation energy: −0.398 eV per atom (−0.398).", "Volume: 23.02 Å³ per atom (22.99).", "Gap: 0.00 eV (0.00)."], "run_times": {"this_calculation": ["The learned potential PET-OMat, finite-difference Hessian to precondition DFT's relaxation, 2 runs (8 atoms): 9 s each on 4 vCPUs (Intel Xeon)."]}}], "notes_on_the_results": {"notes": ["No lower state came from starting with parallel or opposed spins."]}, "run_times": {"relaxation_and_ground_state": ["The learned potential PET-MAD, first guess at the structure, which DFT may not use (8 atoms): 11 s on 4 vCPUs (Intel Xeon).", "Our DFT code, r²SCAN single point, 8 runs (8 atoms): from 17 s (192 k-points, light settings) to 77 s (48 k-points, spin-polarised) on 4 vCPUs (Intel Xeon), summing to 5.6 min.", "Our DFT code, r²SCAN single point, 5 runs: from 9 s (16 atoms, 81 k-points, spin-polarised, light settings) to 38 s (16 atoms, 100 k-points, spin-polarised, light settings) on 16 vCPUs, summing to 2.3 min.", "Our DFT code, r²SCAN relaxation (8 atoms, 225 k-points, 5 steps): 22 s on 16 vCPUs (Intel Xeon).", "Our DFT code, r²SCAN single point with band energies (8 atoms, 240 k-points, bands at 314 k-points): 27 s on 16 vCPUs (Intel Xeon).", "Our DFT code, r²SCAN single point with density of states (8 atoms, 108 k-points, 864-point k-mesh for the density of states): 38 s on 16 vCPUs (Intel Xeon).", "Our DFT code, r²SCAN+SOC single point with density of states (8 atoms, 108 k-points, 864-point k-mesh for the density of states): 28 s on 16 vCPUs (AMD EPYC).", "Together these used 91 vCPU-minutes."]}}